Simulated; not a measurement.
{"series": "the dangling bonds of one stack, in a stack of HfO₂ on GaN(0001)", "what_changes": "its site", "about": "These values are gathered from the members' own records, and the series may have further members that aren't given here. A pair of members is compared in the methods that have both. The methods disagree on it if two put it in opposite orders, each by more than any stated margin, and it's otherwise too close to tell if one is within that margin. Signs are counted likewise. A percentage is null where the mean size is within the margin. Agreement between methods doesn't show that they're right.", "quantities": [{"quantity": "the level +1/0, in eV over the valence edge of GaN", "methods_and_checks": ["Plane-wave PAW DFT, with waves that fade out about a cutoff of 510 eV and end at 561, the one k-point (¼, ¼, ¼) and 0.01 eV of Gaussian smearing. The meta-GGA r²SCAN and the screened hybrid HSE06 each relaxed all the atoms, at a fixed lattice. Each cell is a periodic stack of 200 to 350 atoms or so, and a charge's images are corrected for in a model of layered dielectrics. Each charge has the lowest form that a search found near that site with the charge kept at the defect. Where a level lies outside the stack's gap, one of its charges is only metastable, and may lie several eV over a form that gives its carrier to the bands. A layer's band edges are calculated apart, in the same functional on a k-mesh, and lined up by the potential at its inner atoms. They are the bulk material's, and lack a thin layer's confinement, though a monolayer's are those of the lone sheet. A crystal's have r²SCAN's shift from spin–orbit coupling, which nothing else has, and a glass's lie in the tails of its bands. Against 10 measured levels of dangling bonds at Si and SiC under SiO₂, HSE06 was 0.58 eV off on average (28% of the gap). That failed our check, as it did no better between like cases than predicting no change. On Si its +1/0 levels were on average 0.31 eV too low (28%), and its 0/−1 levels 0.13 eV too high (12%). On SiC those of a C adatom over a second-layer C, which may not be the measured centre, were 2.01 eV too high (62%). On the hollow site, which was tried afterwards, its +1/0 level was 0.43 eV too low (13%), and its 0/−1 level 0.92 eV too high (28%). Against 46 measured levels of main-group defects in bulk crystals, placed in the middle of such stacks' channels, HSE06 gave a value for 43, and was 0.13 eV off on average (7% of the gap). That missed our marks, but beat predicting no change between like cases. Against 24 measured levels of transition metals placed likewise, HSE06 was 0.18 eV off on average (13% of the gap). That passed our check. Against 9 measured levels in insulators, which are less surely assigned, HSE06 gave a value for 7, and was 0.54 eV off on average (8% of the insulator's calculated gap), mostly too low. That missed our marks, but beat predicting no change between like cases. Against 36 measured valence offsets at insulators, HSE06 was 0.73 eV off on average (36% of their size), mostly too low. That missed our marks, but beat predicting no change between like cases. HSE06's isotropic hyperfine couplings were a median of 22% from 9 measured ones. That missed our marks, but beat predicting no change between like cases."], "members": [{"member": "a dangling bond on Ga, backed by three N, 0.7 Å into the GaN from interface 1, the Ga face, (0001), of GaN under HfO₂ (at H165)", "HSE06": 2.88, "HISS": 3.35, "TASK": 2.32, "r²SCAN": 2.18}, {"member": "a dangling bond on N, backed by three Ga, 1.3 Å into the GaN from interface 2, the N face, (000-1), of GaN under HfO₂ (at H166)", "note": "In HSE06 these two charges are never the lowest together. In HSE06's charge +1 every held start rebonded, so that the defect left the site at which it was made, or spread into the glass. A level to a charge that stayed includes that rearrangement, which needn't be undone when the carrier returns.", "HSE06": 1.53, "HISS": 1.72, "TASK": 0.85, "r²SCAN": 0.75}], "agreement": {"margin": 0.05, "HISS against HSE06": {"on_each_member's_sign": {"agree": 2, "disagree": 0}, "on_each_pair's_order": {"agree": 1, "disagree": 0}, "mean_difference": 0.33, "mean_absolute_difference_as_percent_of_the_mean_size": 15.0, "mean_absolute_difference_in_changes_between_members_as_percent_of_their_mean_size": 20.7}, "TASK against HSE06": {"on_each_member's_sign": {"agree": 2, "disagree": 0}, "on_each_pair's_order": {"agree": 1, "disagree": 0}, "mean_difference": -0.62, "mean_absolute_difference_as_percent_of_the_mean_size": 28.1, "mean_absolute_difference_in_changes_between_members_as_percent_of_their_mean_size": 8.9}, "r²SCAN against HSE06": {"on_each_member's_sign": {"agree": 2, "disagree": 0}, "on_each_pair's_order": {"agree": 1, "disagree": 0}, "mean_difference": -0.74, "mean_absolute_difference_as_percent_of_the_mean_size": 33.6, "mean_absolute_difference_in_changes_between_members_as_percent_of_their_mean_size": 5.9}}}, {"quantity": "the level 0/−1, in eV over the valence edge of GaN", "methods_and_checks": ["Plane-wave PAW DFT, with waves that fade out about a cutoff of 510 eV and end at 561, the one k-point (¼, ¼, ¼) and 0.01 eV of Gaussian smearing. The meta-GGA r²SCAN and the screened hybrid HSE06 each relaxed all the atoms, at a fixed lattice. Each cell is a periodic stack of 200 to 350 atoms or so, and a charge's images are corrected for in a model of layered dielectrics. Each charge has the lowest form that a search found near that site with the charge kept at the defect. Where a level lies outside the stack's gap, one of its charges is only metastable, and may lie several eV over a form that gives its carrier to the bands. A layer's band edges are calculated apart, in the same functional on a k-mesh, and lined up by the potential at its inner atoms. They are the bulk material's, and lack a thin layer's confinement, though a monolayer's are those of the lone sheet. A crystal's have r²SCAN's shift from spin–orbit coupling, which nothing else has, and a glass's lie in the tails of its bands. Against 10 measured levels of dangling bonds at Si and SiC under SiO₂, HSE06 was 0.58 eV off on average (28% of the gap). That failed our check, as it did no better between like cases than predicting no change. On Si its +1/0 levels were on average 0.31 eV too low (28%), and its 0/−1 levels 0.13 eV too high (12%). On SiC those of a C adatom over a second-layer C, which may not be the measured centre, were 2.01 eV too high (62%). On the hollow site, which was tried afterwards, its +1/0 level was 0.43 eV too low (13%), and its 0/−1 level 0.92 eV too high (28%). Against 46 measured levels of main-group defects in bulk crystals, placed in the middle of such stacks' channels, HSE06 gave a value for 43, and was 0.13 eV off on average (7% of the gap). That missed our marks, but beat predicting no change between like cases. Against 24 measured levels of transition metals placed likewise, HSE06 was 0.18 eV off on average (13% of the gap). That passed our check. Against 9 measured levels in insulators, which are less surely assigned, HSE06 gave a value for 7, and was 0.54 eV off on average (8% of the insulator's calculated gap), mostly too low. That missed our marks, but beat predicting no change between like cases. Against 36 measured valence offsets at insulators, HSE06 was 0.73 eV off on average (36% of their size), mostly too low. That missed our marks, but beat predicting no change between like cases. HSE06's isotropic hyperfine couplings were a median of 22% from 9 measured ones. That missed our marks, but beat predicting no change between like cases."], "members": [{"member": "a dangling bond on Ga, backed by three N, 0.7 Å into the GaN from interface 1, the Ga face, (0001), of GaN under HfO₂ (at H165)", "HSE06": 3.3, "HISS": 3.85, "TASK": 2.98, "r²SCAN": 2.68}, {"member": "a dangling bond on N, backed by three Ga, 1.2 Å into the GaN from interface 2, the N face, (000-1), of GaN under HfO₂ (at H167)", "HSE06": 0.71, "HISS": 1.21, "TASK": 0.17, "r²SCAN": 0.21}, {"member": "a dangling bond on N, backed by three Ga, 1.3 Å into the GaN from interface 2, the N face, (000-1), of GaN under HfO₂ (at H166)", "note": "In HSE06 these two charges are never the lowest together. In HSE06's charge +1 every held start rebonded, so that the defect left the site at which it was made, or spread into the glass. A level to a charge that stayed includes that rearrangement, which needn't be undone when the carrier returns.", "HSE06": 1.48, "HISS": 1.92, "TASK": 0.97, "r²SCAN": 0.98}], "agreement": {"margin": 0.05, "HISS against HSE06": {"on_each_member's_sign": {"agree": 3, "disagree": 0}, "on_each_pair's_order": {"agree": 3, "disagree": 0}, "mean_difference": 0.497, "mean_absolute_difference_as_percent_of_the_mean_size": 27.1, "mean_absolute_difference_in_changes_between_members_as_percent_of_their_mean_size": 4.2}, "TASK against HSE06": {"on_each_member's_sign": {"agree": 3, "disagree": 0}, "on_each_pair's_order": {"agree": 3, "disagree": 0}, "mean_difference": -0.457, "mean_absolute_difference_as_percent_of_the_mean_size": 25.0, "mean_absolute_difference_in_changes_between_members_as_percent_of_their_mean_size": 8.5}, "r²SCAN against HSE06": {"on_each_member's_sign": {"agree": 3, "disagree": 0}, "on_each_pair's_order": {"agree": 3, "disagree": 0}, "mean_difference": -0.54, "mean_absolute_difference_as_percent_of_the_mean_size": 29.5, "mean_absolute_difference_in_changes_between_members_as_percent_of_their_mean_size": 4.6}}}, {"quantity": "the formation energy of charge +1, in eV, from the site with its H, with atoms exchanged with their elements and the Fermi level at the valence edge of GaN", "methods_and_checks": ["Plane-wave PAW DFT, with waves that fade out about a cutoff of 510 eV and end at 561, the one k-point (¼, ¼, ¼) and 0.01 eV of Gaussian smearing. The meta-GGA r²SCAN and the screened hybrid HSE06 each relaxed all the atoms, at a fixed lattice. Each cell is a periodic stack of 200 to 350 atoms or so, and a charge's images are corrected for in a model of layered dielectrics. Each charge has the lowest form that a search found near that site with the charge kept at the defect. Where a level lies outside the stack's gap, one of its charges is only metastable, and may lie several eV over a form that gives its carrier to the bands. A layer's band edges are calculated apart, in the same functional on a k-mesh, and lined up by the potential at its inner atoms. They are the bulk material's, and lack a thin layer's confinement, though a monolayer's are those of the lone sheet. A crystal's have r²SCAN's shift from spin–orbit coupling, which nothing else has, and a glass's lie in the tails of its bands. Against 10 measured levels of dangling bonds at Si and SiC under SiO₂, HSE06 was 0.58 eV off on average (28% of the gap). That failed our check, as it did no better between like cases than predicting no change. On Si its +1/0 levels were on average 0.31 eV too low (28%), and its 0/−1 levels 0.13 eV too high (12%). On SiC those of a C adatom over a second-layer C, which may not be the measured centre, were 2.01 eV too high (62%). On the hollow site, which was tried afterwards, its +1/0 level was 0.43 eV too low (13%), and its 0/−1 level 0.92 eV too high (28%). Against 46 measured levels of main-group defects in bulk crystals, placed in the middle of such stacks' channels, HSE06 gave a value for 43, and was 0.13 eV off on average (7% of the gap). That missed our marks, but beat predicting no change between like cases. Against 24 measured levels of transition metals placed likewise, HSE06 was 0.18 eV off on average (13% of the gap). That passed our check. Against 9 measured levels in insulators, which are less surely assigned, HSE06 gave a value for 7, and was 0.54 eV off on average (8% of the insulator's calculated gap), mostly too low. That missed our marks, but beat predicting no change between like cases. Against 36 measured valence offsets at insulators, HSE06 was 0.73 eV off on average (36% of their size), mostly too low. That missed our marks, but beat predicting no change between like cases. HSE06's isotropic hyperfine couplings were a median of 22% from 9 measured ones. That missed our marks, but beat predicting no change between like cases."], "members": [{"member": "a dangling bond on Ga, backed by three N, 0.7 Å into the GaN from interface 1, the Ga face, (0001), of GaN under HfO₂ (at H165)", "HSE06": -1.66, "HISS": -2.02, "r²SCAN": -0.98}, {"member": "a dangling bond on N, backed by three Ga, 1.3 Å into the GaN from interface 2, the N face, (000-1), of GaN under HfO₂ (at H166)", "note": "In HSE06's charge +1 every held start rebonded, so that the defect left the site at which it was made, or spread into the glass. A level to a charge that stayed includes that rearrangement, which needn't be undone when the carrier returns.", "HSE06": 0.87, "HISS": 0.74, "r²SCAN": 1.47}], "agreement": {"margin": 0.05, "all methods": {"on_each_member's_sign": {"agree": 2, "disagree": 0}, "on_each_pair's_order": {"agree": 1, "disagree": 0}}, "HISS against HSE06": {"on_each_member's_sign": {"agree": 2, "disagree": 0}, "on_each_pair's_order": {"agree": 1, "disagree": 0}, "mean_difference": -0.245, "mean_absolute_difference_as_percent_of_the_mean_size": 19.4, "mean_absolute_difference_in_changes_between_members_as_percent_of_their_mean_size": 9.1}, "r²SCAN against HSE06": {"on_each_member's_sign": {"agree": 2, "disagree": 0}, "on_each_pair's_order": {"agree": 1, "disagree": 0}, "mean_difference": 0.64, "mean_absolute_difference_as_percent_of_the_mean_size": 50.6, "mean_absolute_difference_in_changes_between_members_as_percent_of_their_mean_size": 3.2}}}, {"quantity": "the formation energy of charge 0, in eV, from the site with its H, with atoms exchanged with their elements", "methods_and_checks": ["Plane-wave PAW DFT, with waves that fade out about a cutoff of 510 eV and end at 561, the one k-point (¼, ¼, ¼) and 0.01 eV of Gaussian smearing. The meta-GGA r²SCAN and the screened hybrid HSE06 each relaxed all the atoms, at a fixed lattice. Each cell is a periodic stack of 200 to 350 atoms or so, and a charge's images are corrected for in a model of layered dielectrics. Each charge has the lowest form that a search found near that site with the charge kept at the defect. Where a level lies outside the stack's gap, one of its charges is only metastable, and may lie several eV over a form that gives its carrier to the bands. A layer's band edges are calculated apart, in the same functional on a k-mesh, and lined up by the potential at its inner atoms. They are the bulk material's, and lack a thin layer's confinement, though a monolayer's are those of the lone sheet. A crystal's have r²SCAN's shift from spin–orbit coupling, which nothing else has, and a glass's lie in the tails of its bands. Against 10 measured levels of dangling bonds at Si and SiC under SiO₂, HSE06 was 0.58 eV off on average (28% of the gap). That failed our check, as it did no better between like cases than predicting no change. On Si its +1/0 levels were on average 0.31 eV too low (28%), and its 0/−1 levels 0.13 eV too high (12%). On SiC those of a C adatom over a second-layer C, which may not be the measured centre, were 2.01 eV too high (62%). On the hollow site, which was tried afterwards, its +1/0 level was 0.43 eV too low (13%), and its 0/−1 level 0.92 eV too high (28%). Against 46 measured levels of main-group defects in bulk crystals, placed in the middle of such stacks' channels, HSE06 gave a value for 43, and was 0.13 eV off on average (7% of the gap). That missed our marks, but beat predicting no change between like cases. Against 24 measured levels of transition metals placed likewise, HSE06 was 0.18 eV off on average (13% of the gap). That passed our check. Against 9 measured levels in insulators, which are less surely assigned, HSE06 gave a value for 7, and was 0.54 eV off on average (8% of the insulator's calculated gap), mostly too low. That missed our marks, but beat predicting no change between like cases. Against 36 measured valence offsets at insulators, HSE06 was 0.73 eV off on average (36% of their size), mostly too low. That missed our marks, but beat predicting no change between like cases. HSE06's isotropic hyperfine couplings were a median of 22% from 9 measured ones. That missed our marks, but beat predicting no change between like cases."], "members": [{"member": "a dangling bond on Ga, backed by three N, 0.7 Å into the GaN from interface 1, the Ga face, (0001), of GaN under HfO₂ (at H165)", "HSE06": 1.22, "HISS": 1.33, "r²SCAN": 1.2}, {"member": "a dangling bond on N, backed by three Ga, 1.2 Å into the GaN from interface 2, the N face, (000-1), of GaN under HfO₂ (at H167)", "HSE06": 2.42, "HISS": 2.47, "r²SCAN": 2.27}, {"member": "a dangling bond on N, backed by three Ga, 1.3 Å into the GaN from interface 2, the N face, (000-1), of GaN under HfO₂ (at H166)", "note": "In HSE06's charge +1 every held start rebonded, so that the defect left the site at which it was made, or spread into the glass. A level to a charge that stayed includes that rearrangement, which needn't be undone when the carrier returns.", "HSE06": 2.4, "HISS": 2.46, "r²SCAN": 2.23}], "agreement": {"margin": 0.05, "all methods": {"on_each_member's_sign": {"agree": 3, "disagree": 0}, "on_each_pair's_order": {"agree": 2, "disagree": 0, "too_close_to_tell": 1}}, "HISS against HSE06": {"on_each_member's_sign": {"agree": 3, "disagree": 0}, "on_each_pair's_order": {"agree": 2, "disagree": 0, "too_close_to_tell": 1}, "mean_difference": 0.0733, "mean_absolute_difference_as_percent_of_the_mean_size": 3.6, "mean_absolute_difference_in_changes_between_members_as_percent_of_their_mean_size": 5.0}, "r²SCAN against HSE06": {"on_each_member's_sign": {"agree": 3, "disagree": 0}, "on_each_pair's_order": {"agree": 2, "disagree": 0, "too_close_to_tell": 1}, "mean_difference": -0.113, "mean_absolute_difference_as_percent_of_the_mean_size": 5.6, "mean_absolute_difference_in_changes_between_members_as_percent_of_their_mean_size": 12.5}}}, {"quantity": "the formation energy of charge −1, in eV, from the site with its H, with atoms exchanged with their elements and the Fermi level at the valence edge of GaN", "methods_and_checks": ["Plane-wave PAW DFT, with waves that fade out about a cutoff of 510 eV and end at 561, the one k-point (¼, ¼, ¼) and 0.01 eV of Gaussian smearing. The meta-GGA r²SCAN and the screened hybrid HSE06 each relaxed all the atoms, at a fixed lattice. Each cell is a periodic stack of 200 to 350 atoms or so, and a charge's images are corrected for in a model of layered dielectrics. Each charge has the lowest form that a search found near that site with the charge kept at the defect. Where a level lies outside the stack's gap, one of its charges is only metastable, and may lie several eV over a form that gives its carrier to the bands. A layer's band edges are calculated apart, in the same functional on a k-mesh, and lined up by the potential at its inner atoms. They are the bulk material's, and lack a thin layer's confinement, though a monolayer's are those of the lone sheet. A crystal's have r²SCAN's shift from spin–orbit coupling, which nothing else has, and a glass's lie in the tails of its bands. Against 10 measured levels of dangling bonds at Si and SiC under SiO₂, HSE06 was 0.58 eV off on average (28% of the gap). That failed our check, as it did no better between like cases than predicting no change. On Si its +1/0 levels were on average 0.31 eV too low (28%), and its 0/−1 levels 0.13 eV too high (12%). On SiC those of a C adatom over a second-layer C, which may not be the measured centre, were 2.01 eV too high (62%). On the hollow site, which was tried afterwards, its +1/0 level was 0.43 eV too low (13%), and its 0/−1 level 0.92 eV too high (28%). Against 46 measured levels of main-group defects in bulk crystals, placed in the middle of such stacks' channels, HSE06 gave a value for 43, and was 0.13 eV off on average (7% of the gap). That missed our marks, but beat predicting no change between like cases. Against 24 measured levels of transition metals placed likewise, HSE06 was 0.18 eV off on average (13% of the gap). That passed our check. Against 9 measured levels in insulators, which are less surely assigned, HSE06 gave a value for 7, and was 0.54 eV off on average (8% of the insulator's calculated gap), mostly too low. That missed our marks, but beat predicting no change between like cases. Against 36 measured valence offsets at insulators, HSE06 was 0.73 eV off on average (36% of their size), mostly too low. That missed our marks, but beat predicting no change between like cases. HSE06's isotropic hyperfine couplings were a median of 22% from 9 measured ones. That missed our marks, but beat predicting no change between like cases."], "members": [{"member": "a dangling bond on Ga, backed by three N, 0.7 Å into the GaN from interface 1, the Ga face, (0001), of GaN under HfO₂ (at H165)", "HSE06": 4.51, "HISS": 5.17, "r²SCAN": 3.88}, {"member": "a dangling bond on N, backed by three Ga, 1.2 Å into the GaN from interface 2, the N face, (000-1), of GaN under HfO₂ (at H167)", "HSE06": 3.13, "HISS": 3.68, "r²SCAN": 2.48}, {"member": "a dangling bond on N, backed by three Ga, 1.3 Å into the GaN from interface 2, the N face, (000-1), of GaN under HfO₂ (at H166)", "note": "In HSE06's charge +1 every held start rebonded, so that the defect left the site at which it was made, or spread into the glass. A level to a charge that stayed includes that rearrangement, which needn't be undone when the carrier returns.", "HSE06": 3.88, "HISS": 4.38, "r²SCAN": 3.21}], "agreement": {"margin": 0.05, "all methods": {"on_each_member's_sign": {"agree": 3, "disagree": 0}, "on_each_pair's_order": {"agree": 3, "disagree": 0}}, "HISS against HSE06": {"on_each_member's_sign": {"agree": 3, "disagree": 0}, "on_each_pair's_order": {"agree": 3, "disagree": 0}, "mean_difference": 0.57, "mean_absolute_difference_as_percent_of_the_mean_size": 14.8, "mean_absolute_difference_in_changes_between_members_as_percent_of_their_mean_size": 11.6}, "r²SCAN against HSE06": {"on_each_member's_sign": {"agree": 3, "disagree": 0}, "on_each_pair's_order": {"agree": 3, "disagree": 0}, "mean_difference": -0.65, "mean_absolute_difference_as_percent_of_the_mean_size": 16.9, "mean_absolute_difference_in_changes_between_members_as_percent_of_their_mean_size": 2.9}}}]}